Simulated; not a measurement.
{"material": "amorphous SiO₂/largely crystalline HfO₂ with an oxide layer of 75% Tb and 25% Sc", "family": "dipole layers between amorphous silica and largely crystalline hafnia", "design": {"dopant": "Sc", "codopant": "Tb", "share": 75}, "added_cations_1e14_per_cm2": {"Sc": 1.81, "Tb": 5.44}, "method": "Learned potentials made this structure. NEP89 quenched the two films, and PET-MAD relaxed them, and then, with every mass set to 25 u, melted the middle of the stack at 5000 K, held it at 3200 K for 4.5 ps, cooled it to 1400 K in 9 ps and then to 100 K, and relaxed it. r²SCAN in our DFT code at 500 eV (PAW, Γ point, dipole correction) then relaxed it for up to 12 steps, towards 0.12 eV/Å. Atoms tagged 0 stayed where the potentials put them, and those tagged 2 moved as one body. The undoped stacks' and crystalline oxides' values were calculated beforehand in our DFT code, with the same PAW files. A threshold shift is the vacuum step of a blank, which is the same stack with a layer of HfO₂, less this stack's. The learned potential is poor for open 4f shells, so it melted Y in place of Tb, and only the DFT relaxation tells the two apart. There Tb is trivalent, with its 4f electrons held in the core, so their levels are left out of the gap.", "check_against_measurements": "This method missed its check: for six elements, differences between mean shifts were 0.32 V off, where 0.25 was allowed and predicting no change gives 0.44. That supports a large change's direction, and not its size. The other quantities are unchecked. Measured with Sc alone, in other stacks: −0.05 V for a whole film of its oxide, with fixed charge taken out (Adachi et al., ECS Transactions 11(4), 157, 2007). No measured shift was compared for Tb.", "limits": "There is no silicon channel, gate metal or fixed charge, and the layer was put at the interface by hand. The potentials have no explicit long-range electrostatics. PET-MAD's energies favour large dipoles more than r²SCAN's do, so it probably exaggerates differences between layers. The slab's free faces can set its gap. The melt's height is fixed by an assumed volume for each oxide, which the added thickness mostly repeats.", "note": "This is one small glass. Its step scatters from glass to glass by 0.6 to 1.2 V, depending on the layer, so only the mean of many is a prediction. A state's shares are as our DFT code divides it among the atoms, and another division would give other shares.", "caution": "Some of these results are doubtful; see the notes after them.", "zero_of_the_shifts": "The blank only adds HfO₂ to HfO₂, which should shift nothing, yet its vacuum step lies 0.26 ± 0.05 V from that of the stack with no layer, for an unknown cause. So the zero of these shifts is unsure by about that much, and those from the blank were mostly more negative than the measured ones. This layer's mean shift is negative from the blank and positive from the stack with no layer, so the calculation doesn't show which way it moves a threshold.", "threshold_shift_of_all_cells_V": {"mean": -0.254, "standard_error": 0.078, "cells": 127, "mean_from_the_stack_with_no_layer": 0.014}, "r2SCAN": {"vacuum_step_hafnia_less_silica_eV": -2.166, "slab_gap_eV": 3.709, "highest_filled_state_shares": {"O": 0.95, "Si": 0.05, "Hf": 0.0, "Tb": 0.0, "Sc": 0.0}, "lowest_empty_state_shares": {"O": 0.43, "Si": 0.0, "Hf": 0.57, "Tb": 0.0, "Sc": 0.0}, "threshold_shift_V": 1.399, "largest_force_left_eV_per_angstrom": 0.111, "dopants": {"Sc": {"effective_coordination_number": 4.67, "oxygen_bond_angstrom": 2.066, "share_of_its_oxygens_on_Si": 0.67, "share_of_its_oxygens_on_Hf": 0.22}, "Tb": {"effective_coordination_number": 5.13, "oxygen_bond_angstrom": 2.279, "share_of_its_oxygens_on_Si": 0.38, "share_of_its_oxygens_on_Hf": 0.62}}, "Si_O_Si_bridges": 43, "oxygens_on_one_Si": 11, "O_O_bonds": 0}, "structure_from_the_learned_potentials": {"cell_angstrom": [10.5, 10.5, 29.0], "elements": "O Si Si O O Si Si O O Si O O O O O O Si Si O O O O O Si O O O O O Si O O Si Si Si O O O O O Si O Si O O Si O Si O O O O O O Si Si Si O Si O Si O O O O O Si Si Si O O O O O Hf O O O O O Hf O Hf O Hf O O O O Hf O O O O O Hf O Hf Hf O Hf O O Hf Hf O O O O Hf O O Hf O O Hf Hf O Hf Hf O Hf Hf O O O Hf O O O O Hf O Hf O O Hf Hf O O O O O O O O O Tb O O O Sc O O Tb Tb O Tb Tb O Sc Tb O O", "tags": "10001001011011011111001100001111101001110010110010011001110010110010011122221221212122121122222112222121121211221221121211111121211221122211111111111111111111111111", "positions_angstrom": [[0.036, 3.392, 10.077], [0.858, 0.258, 6.48], [0.683, 7.931, 6.132], [0.767, 7.976, 7.762], [5.767, 0.782, 12.031], [5.648, 7.048, 6.386], [1.409, 3.101, 6.545], [4.843, 7.82, 14.896], [6.904, 7.275, 5.334], [2.524, 2.994, 12.5], [3.28, 8.591, 12.293], [8.52, 2.298, 8.007], [2.042, 4.397, 13.13], [4.52, 9.933, 10.554], [2.857, 6.079, 7.852], [4.023, 2.386, 12.942], [0.326, 8.707, 13.73], [5.64, 2.269, 12.625], [8.707, 7.606, 11.147], [2.048, 9.045, 9.978], [10.346, 3.455, 6.287], [1.143, 9.414, 5.598], [1.732, 1.681, 13.126], [9.098, 9.184, 11.106], [4.306, 6.373, 5.731], [8.108, 4.556, 6.786], [7.948, 8.412, 7.419], [8.141, 2.042, 5.534], [9.973, 9.323, 12.498], [7.483, 2.47, 9.291], [9.922, 3.23, 12.744], [3.784, 7.242, 10.046], [5.382, 4.979, 11.215], [8.178, 8.204, 5.798], [6.223, 10.479, 10.571], [1.36, 10.481, 8.003], [1.685, 6.778, 5.604], [2.456, 2.802, 10.852], [6.487, 9.282, 9.408], [4.486, 5.547, 12.398], [8.206, 0.493, 6.088], [6.148, 6.028, 7.535], [7.508, 1.401, 14.98], [6.993, 0.261, 7.183], [6.491, 2.237, 14.011], [3.477, 8.704, 10.673], [1.627, 2.932, 8.132], [8.802, 3.104, 6.611], [10.031, 9.403, 9.761], [5.395, 8.51, 7.116], [6.852, 3.969, 9.037], [8.393, 6.042, 9.022], [4.5, 4.842, 9.829], [9.749, 0.4, 6.602], [2.838, 5.842, 6.258], [1.576, 3.538, 9.681], [8.148, 6.225, 10.612], [5.986, 3.53, 11.687], [6.639, 9.308, 7.851], [1.596, 1.596, 5.912], [9.449, 3.484, 11.246], [2.412, 4.269, 5.972], [7.785, 10.11, 11.229], [6.393, 1.326, 9.58], [9.667, 7.594, 5.609], [8.064, 9.692, 5.093], [3.303, 5.848, 9.39], [0.899, 9.18, 8.853], [7.376, 5.182, 8.103], [9.035, 5.093, 11.425], [8.292, 2.537, 10.701], [1.934, 5.118, 9.894], [4.652, 6.567, 22.096], [4.322, 8.317, 23.907], [3.173, 10.067, 23.481], [7.131, 4.817, 23.86], [10.01, 4.86, 20.3], [9.575, 8.32, 23.904], [7.173, 10.071, 21.901], [8.616, 7.986, 18.658], [0.51, 1.317, 22.374], [1.599, 6.213, 18.651], [5.766, 4.816, 22.382], [10.031, 5.862, 17.228], [3.176, 3.067, 23.478], [1.878, 4.823, 23.857], [8.711, 0.26, 17.701], [7.179, 6.561, 21.899], [6.996, 10.357, 15.367], [1.681, 9.83, 19.841], [4.649, 3.067, 22.088], [4.648, 10.07, 22.096], [9.901, 6.571, 22.091], [1.877, 1.317, 23.847], [9.574, 4.823, 23.907], [4.861, 10.099, 19.52], [5.962, 8.47, 20.185], [8.429, 6.568, 23.484], [5.764, 1.32, 22.385], [9.572, 1.313, 23.902], [8.428, 3.068, 23.489], [10.41, 3.95, 15.367], [1.924, 3.071, 21.894], [2.468, 2.765, 19.693], [5.036, 4.427, 18.688], [7.18, 3.068, 21.902], [6.028, 1.098, 20.109], [9.9, 3.071, 22.098], [5.826, 5.312, 16.976], [5.162, 9.589, 15.884], [9.894, 10.068, 22.086], [7.133, 8.317, 23.852], [10.422, 1.358, 18.141], [1.924, 10.064, 21.893], [1.928, 6.567, 21.894], [8.131, 3.947, 20.107], [10.043, 6.525, 19.099], [4.318, 1.322, 23.906], [6.773, 7.153, 18.947], [3.176, 6.566, 23.482], [1.019, 3.132, 18.397], [7.135, 1.434, 18.255], [2.912, 6.625, 20.003], [1.636, 9.661, 13.94], [8.851, 2.315, 19.187], [3.22, 0.802, 19.597], [0.515, 4.822, 22.379], [6.141, 4.926, 20.338], [1.881, 8.319, 23.851], [3.819, 0.158, 14.946], [3.32, 8.655, 19.928], [8.428, 10.067, 23.483], [7.13, 1.322, 23.861], [4.474, 6.835, 16.591], [0.777, 1.377, 16.272], [4.321, 4.813, 23.901], [0.514, 8.321, 22.376], [5.762, 8.319, 22.382], [8.088, 5.546, 18.82], [0.761, 1.218, 20.141], [3.342, 4.625, 20.136], [4.553, 6.529, 18.731], [0.804, 7.16, 13.495], [0.825, 9.995, 18.067], [8.356, 5.858, 14.813], [6.724, 3.341, 18.584], [6.609, 6.014, 10.972], [10.004, 5.333, 13.631], [6.393, 8.025, 17.154], [10.237, 8.835, 15.271], [3.634, 8.783, 17.045], [0.141, 2.167, 14.405], [8.981, 1.201, 14.443], [2.939, 5.907, 15.781], [1.844, 9.958, 16.092], [3.09, 6.565, 13.498], [7.491, 2.319, 16.358], [8.511, 8.906, 16.591], [8.132, 4.706, 16.475], [5.611, 0.117, 17.722], [3.196, 0.116, 13.054], [1.343, 4.727, 16.857], [0.622, 8.132, 20.248], [3.703, 3.101, 18.136]]}, "structure_after_r2SCAN": {"cell_angstrom": [10.5, 10.5, 29.0], "elements": "O Si Si O O Si Si O O Si O O O O O O Si Si O O O O O Si O O O O O Si O O Si Si Si O O O O O Si O Si O O Si O Si O O O O O O Si Si Si O Si O Si O O O O O Si Si Si O O O O O Hf O O O O O Hf O Hf O Hf O O O O Hf O O O O O Hf O Hf Hf O Hf O O Hf Hf O O O O Hf O O Hf O O Hf Hf O Hf Hf O Hf Hf O O O Hf O O O O Hf O Hf O O Hf Hf O O O O O O O O O Tb O O O Sc O O Tb Tb O Tb Tb O Sc Tb O O", "tags": "10001001011011011111001100001111101001110010110010011001110010110010011122221221212122121122222112222121121211221221121211111121211221122211111111111111111111111111", "positions_angstrom": [[-0.039, 3.538, 9.96], [0.858, 0.258, 6.48], [0.683, 7.931, 6.132], [0.767, 7.976, 7.762], [5.609, 0.766, 11.961], [5.648, 7.048, 6.386], [1.409, 3.101, 6.545], [4.851, 7.804, 14.712], [6.904, 7.275, 5.334], [2.479, 3.036, 12.483], [3.426, 8.624, 12.204], [8.52, 2.298, 8.007], [1.968, 4.404, 13.166], [4.481, 9.976, 10.356], [2.857, 6.079, 7.852], [4.002, 2.47, 12.872], [0.358, 8.74, 13.569], [5.594, 2.282, 12.531], [8.641, 7.643, 11.134], [2.017, 9.001, 9.997], [10.346, 3.455, 6.287], [1.143, 9.414, 5.598], [1.748, 1.685, 13.092], [9.041, 9.225, 11.049], [4.306, 6.373, 5.731], [8.108, 4.556, 6.786], [7.948, 8.412, 7.419], [8.141, 2.042, 5.534], [9.93, 9.378, 12.421], [7.471, 2.465, 9.266], [9.959, 3.264, 12.621], [3.818, 7.238, 9.999], [5.359, 4.958, 11.143], [8.178, 8.204, 5.798], [6.181, 10.492, 10.506], [1.36, 10.481, 8.003], [1.685, 6.778, 5.604], [2.348, 2.837, 10.844], [6.516, 9.254, 9.41], [4.438, 5.461, 12.331], [8.206, 0.493, 6.088], [6.148, 6.028, 7.535], [7.513, 1.358, 14.808], [6.993, 0.261, 7.183], [6.49, 2.22, 13.876], [3.506, 8.714, 10.581], [1.627, 2.932, 8.132], [8.802, 3.104, 6.611], [10.004, 9.42, 9.725], [5.395, 8.51, 7.116], [6.852, 3.969, 9.037], [8.386, 6.058, 9.008], [4.48, 4.808, 9.763], [9.749, 0.4, 6.602], [2.838, 5.842, 6.258], [1.528, 3.591, 9.648], [8.083, 6.269, 10.58], [5.998, 3.516, 11.587], [6.639, 9.308, 7.851], [1.596, 1.596, 5.912], [9.407, 3.522, 11.157], [2.412, 4.269, 5.972], [7.733, 10.163, 11.214], [6.361, 1.34, 9.539], [9.667, 7.594, 5.609], [8.064, 9.692, 5.093], [3.303, 5.846, 9.371], [0.899, 9.18, 8.853], [7.376, 5.182, 8.103], [8.917, 5.102, 11.4], [8.291, 2.504, 10.668], [1.923, 5.16, 9.899], [4.719, 6.557, 21.864], [4.389, 8.307, 23.674], [3.24, 10.057, 23.248], [7.198, 4.807, 23.628], [10.061, 4.861, 20.072], [9.642, 8.31, 23.672], [7.24, 10.061, 21.669], [8.636, 7.979, 18.501], [0.576, 1.307, 22.142], [1.633, 6.187, 18.427], [5.833, 4.806, 22.15], [10.071, 5.963, 16.984], [3.243, 3.057, 23.246], [1.945, 4.813, 23.624], [8.743, 0.229, 17.508], [7.246, 6.551, 21.667], [7.023, 10.312, 15.183], [1.73, 9.824, 19.612], [4.716, 3.057, 21.855], [4.715, 10.06, 21.864], [9.967, 6.561, 21.859], [1.944, 1.307, 23.614], [9.641, 4.813, 23.675], [4.904, 10.084, 19.327], [6.001, 8.453, 19.979], [8.496, 6.558, 23.252], [5.831, 1.31, 22.153], [9.639, 1.303, 23.67], [8.494, 3.058, 23.257], [10.224, 3.945, 15.261], [1.991, 3.061, 21.662], [2.518, 2.746, 19.458], [5.071, 4.389, 18.462], [7.246, 3.058, 21.67], [6.065, 1.088, 19.919], [9.967, 3.061, 21.866], [5.818, 5.241, 16.748], [5.187, 9.561, 15.705], [9.961, 10.058, 21.854], [7.2, 8.307, 23.62], [10.448, 1.341, 17.934], [1.991, 10.054, 21.661], [1.995, 6.557, 21.662], [8.178, 3.941, 19.875], [10.089, 6.531, 18.88], [4.385, 1.312, 23.674], [6.811, 7.111, 18.782], [3.243, 6.556, 23.25], [1.07, 3.128, 18.185], [7.177, 1.409, 18.054], [2.949, 6.616, 19.766], [1.693, 9.652, 13.72], [8.906, 2.334, 18.947], [3.264, 0.779, 19.389], [0.582, 4.812, 22.147], [6.203, 4.969, 20.098], [1.948, 8.309, 23.619], [3.871, 0.152, 14.773], [3.365, 8.636, 19.72], [8.494, 10.057, 23.25], [7.197, 1.312, 23.629], [4.515, 6.808, 16.399], [0.794, 1.403, 16.081], [4.387, 4.803, 23.669], [0.58, 8.311, 22.144], [5.829, 8.309, 22.15], [8.154, 5.521, 18.571], [0.801, 1.205, 19.925], [3.381, 4.606, 19.901], [4.594, 6.506, 18.521], [0.801, 7.192, 13.292], [0.855, 9.99, 17.856], [8.339, 6.002, 14.693], [6.759, 3.315, 18.405], [6.537, 6.053, 10.909], [9.971, 5.399, 13.501], [6.426, 7.965, 16.978], [10.342, 8.856, 15.132], [3.673, 8.773, 16.872], [0.104, 2.183, 14.26], [8.975, 1.174, 14.241], [2.937, 5.94, 15.618], [1.888, 9.975, 15.881], [3.093, 6.627, 13.384], [7.498, 2.272, 16.182], [8.545, 8.843, 16.399], [8.164, 4.708, 16.291], [5.665, 0.083, 17.538], [3.259, 0.162, 12.88], [1.332, 4.719, 16.618], [0.688, 8.109, 20.017], [3.775, 3.024, 17.932]]}, "notes_on_the_results": {"known_limit": "Where our DFT code holds a lanthanide's 4f shell in the core, it uses pslibrary's PAW files with an added f projector. That projector was set by agreement with VASP, so a repeat in VASP isn't wholly independent. "}, "run_times": ["melt and quench of 2 cells with the learned potential PET-MAD, 64 runs (164 atoms): 1,965 to 4,419 s each on 4 vCPUs (AMD EPYC, Intel Xeon).", "r²SCAN relaxation in our DFT code, 128 runs (164 atoms): 109 to 863 s each on 16 vCPUs (AMD EPYC, Intel Xeon).", "HSE06 single point in our DFT code, 4 runs (164 atoms): 542 to 845 s each on 16 vCPUs (AMD EPYC, Intel Xeon)."]}